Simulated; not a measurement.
{"formula": "BaIrAl3", "space_group": "Pm-3m", "property": "electric field gradients and quadrupole couplings", "method": {"name": "r²SCAN", "program": "dft", "known_error": "In our tests on 74 crystals, 83 quadrupole couplings of various elements lay typically 10% from the measured ones, and within 25% four times in five, though small ones can be far off."}, "notes": ["The gradients are for atoms at rest. Vzz is the tensor's principal value of largest size. A coupling is the size of eQVzz/h, for the isotope's tabulated quadrupole moment Q (Stone, IAEA, INDC(NDS)-0833, 2021).", "Spin–orbit coupling is left out, which can move the gradients at and beside Ir. In our tests it moved some heavy elements' by next to nothing, and Bi's in Bi₂Se₃ by over half."], "caution": "The crystal's structure or ground state is in some doubt; see the notes after the results.", "values": {"sites": {"Ba": {"Vzz_1e21_V_per_m2": 0.0}, "Ir": {"Vzz_1e21_V_per_m2": 0.0}, "Al": {"Vzz_1e21_V_per_m2": -7.01, "asymmetry": 0.0, "Vzz_axis": "along ⟨100⟩ (towards a neighbouring Ir)", "isotope": "27Al", "quadrupole_coupling_size_MHz": 24.9, "highest_NQR_line_MHz": 7.46}}}, "structure": {"cell": {"a": 4.834}, "sites": [["Ba", "1a", 0, 0, 0], ["Ir", "1b", 0.5, 0.5, 0.5], ["Al", "3c", 0, 0.5, 0.5]], "relaxed_in": "r²SCAN", "starting_structure": "a calculated one from the Alexandria database"}, "ground_state": {"method": "r²SCAN", "program": "dft", "energy_above_hull_meV_per_atom": 100, "magnetic_order": "none"}, "notes_on_the_results": {"notes": ["Among the atoms of Al, Vzz lies along 3 different directions.", "By Löwdin's projections, Al's p orbital along the axis of Vzz holds 0.85 electrons, and the two across it 0.54 each on average. These counts move charge from anions to cations, so they compare only between sites with like neighbours, and to about 0.03 electron. In our tests such counts followed large changes of a gradient, but not always those of about 10%.", "The remaining notes are on the crystal's structure and ground state.", "Another structure of this formula, one from OQMD in space group Imma, lies 94 meV per atom below the crystal."]}, "run_times": {"this_property": ["r²SCAN single point with electric field gradients, 2 runs (5 atoms): 9 s (13×13×13 k-mesh) and 12 s (3,456 k-points) on 4 vCPUs (Intel Xeon).", "r²SCAN single point (5 atoms, 864 k-points): 8 s on 4 vCPUs (Intel Xeon).", "Together these used 1.9 vCPU-minutes."]}}